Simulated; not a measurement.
{"step": "Mo(CH2CHCH2)Cp(CO)2* + O* → MoCp(CO)2* + CH2CH(CH2)O*", "covered_by": "O*, 18 in the cell, or 10.8 a nm²", "abbreviations": {"Cp": "cyclopentadienyl, C5H5"}, "face": "Mo(321)", "about": "Part of a network of reactions for the thermal atomic layer deposition of Mo on itself. The slab was cut from the crystal at rev-vdW-DF2's lattice (a = 3.149 Å), and is 8.2 Å thick, with its lowest 45% of atoms held. It has narrow (110) terraces, between close-packed steps. In rev-vdW-DF2's tests of this slab with Cl, CO and an adatom, a finer k-mesh than the energies' moved an energy of adsorption by up to 0.02 eV (0.9%), a wider cell (where the site was the same) by 0.010 eV (0.5%), and more held layers by 0.007 eV (0.4%), where the percentages are of those energies' mean size.", "method": "Plane-wave PAW DFT in our DFT code. rev-vdW-DF2 made the structures and vibrations, from starts that learned potentials proposed, and r²SCAN+rVV10, optB88-vdW and RPBE are single points on those structures. optB88-vdW is close kin to rev-vdW-DF2, so their agreement shows little. RPBE has no dispersion, so it binds large fragments too weakly, to the slab and to each other. A star marks what is adsorbed. Energies are electronic, with no zero-point energy unless they say so. PET-MAD ran with D3 dispersion. The slab is Mo99, with its lowest 45 atoms held, in a cell of 1.67 nm² by 25 Å, with a dipole correction. Its k-mesh is 2×2 shifted for structures and 2×2 shifted for energies, which are extrapolated from a Gaussian smearing of 0.2 eV. Each energy had a search for lower electronic states. rev-vdW-DF2's also tested for a magnet, and the other methods have spin only where it found one. In a bond or a structure the slab's atoms are marked (s) and the layer's (l), and z is from the slab's highest atom under the layer alone. Atoms count as bonded within 1.22 times the sum of their covalent radii plus 0.1 Å, and hollows of different stacking aren't told apart. Wavenumbers are with the slab held still, so by the reduced mass the stretch of a bond to one of its atoms is too low, by up to about half where that atom is much the lighter. The layer is held still too, so the stretch of a heavy atom's bond to one of its light atoms can be several times too low. The layer's copies are spectators, and whatever the equation names is added to them. Every structure has that same count, which stay whole on the slab but are arranged anew, and its energy is taken against the layer alone, as its own search arranged it, which needn't be the lowest way. What is added can squeeze the spectators into the rest of a small cell, which can cost more than on a wide face at this coverage. Only a metal atom that is added, bare or in a complex, may bond to spectators, and not if one of its ligands is their like. Any other bond to one counts as another species, and so as another step. Whether such a layer would form, or last at a process's temperature, isn't tested here. Each reactant and product is at its lowest found, in a cell of its own with the whole layer. But Mo(CH2CHCH2)Cp(CO)2* was sought by landing the free molecule, so a lower form may lie behind a barrier. A path may pass through such a form, and the values still count from the given one.", "the_layer_alone_in_rev-vdW-DF2": {"copies_by_their_bonds": {"O to 3 Mo": 18}}, "search": "The learned potential PET-MAD began 64 scans, tried tops in 64 further arrangements of the spectators, and refined the lowest. Another search began from a low pose of Mo(CH2CHCH2)Cp(CO)2* that DFT had relaxed. DFT tried only the lowest few paths, and a lower one may exist. Moves between sites, of the spectators too, are taken to be faster than the step.", "known_errors": ["Against 15 barriers of small molecules on Ru, Rh, Ir and NiAl, derived from measurements (three are those of functionals that match molecular beams, one of them RPBE), the mean absolute error was 0.41 eV (46% of the mean size) in rev-vdW-DF2, 0.50 (55%) in r²SCAN+rVV10, 0.35 (39%) in optB88-vdW and 0.16 (18%) in RPBE. On average rev-vdW-DF2 put the 7 from the gas 0.56 eV (77%) too low, the 5 splittings on the surface 0.29 eV (31%) too low and the 3 recombinations 0.28 eV (22%) too high. In rev-vdW-DF2, 29 differences between them of over 0.2 eV (0.87 on average) were 58% off, and 86% had the right sign. So rev-vdW-DF2 missed our pass mark (0.2 eV and 25%, with differences under 50% off and 85% right in sign). RPBE met it. Trends between faces are barely tested. No measured case had a halogen, a precursor or a large ligand, or was on Mo or a silicide.", "In all 26 whole reactions that were checked against tabulated enthalpies (of metal halides, carbonyls and RuO₄), all four methods put the way from the gaseous precursor to the film too far uphill, by a mean 1.6 to 1.9 eV a molecule (47% to 57% of the mean size). Their spread doesn't show this error, and how it's shared among the steps is unknown.", "That check is of clean faces. Among spectators only two values were checked, water's binding among O on Ru and CO's barrier to burning among O on Rh (with 0.44 of a layer, against the measured 0.5), and the mean absolute error was 0.18 eV (20% of the mean size) in rev-vdW-DF2, 0.33 (37%) in r²SCAN+rVV10, 0.18 (21%) in optB88-vdW and 0.27 (30%) in RPBE. These are too few for a pass.", "A lower arrangement may exist. A fragment that is no step's reactant has seldom had such a start.", "Of 161 random states and tops on covered faces, a search twice as long from another seed found one lower by over 0.1 eV for 29 (18%), by 1.12 eV at most, and only a higher one for 25. It found one for 1 of the 2 that had none.", "In 14 random cases with no spin in the narrower cells, VASP's r²SCAN+rVV10 gave the saddles' heights over their two ends within 0.008 eV of this program's on average (1.0% of their mean size), and 0.04 eV at worst."], "outcome": "On the lowest proposed path DFT couldn't converge this step's saddle, so the barrier is only an estimate, which may be too high or too low. The top is no stationary point: DFT relaxed it with its reacting coordinates held where PET-MAD's path was highest, and with springs on any other bond within the adsorbate that was about to part. ", "in_rev-vdW-DF2": {"apart": {"Mo(CH2CHCH2)Cp(CO)2*": "O to 1 Mo", "O*": "O to 3 Mo"}, "at_the_top": {"bonds_to_the_slab_Å": {"Mo1–Mo(s)": [2.9, 3.07], "C2–Mo(s)": [2.42], "C5–Mo(s)": [2.31, 2.63], "H6–Mo(s)": [1.98, 2.02], "C7–Mo(s)": [2.27], "O24–Mo(s)": [2.06, 2.21, 2.25]}, "own_bonds_Å": {"C2–C5": 1.48, "C5–H6": 1.28, "C5–C7": 1.46, "Mo1–C10": 2.36, "Mo1–C12": 2.41, "C10–C12": 1.42, "Mo1–C14": 2.38, "C12–C14": 1.43, "Mo1–C16": 2.32, "C14–C16": 1.42, "Mo1–C18": 2.3, "C10–C18": 1.43, "C16–C18": 1.44, "Mo1–C20": 1.96, "C20–O21": 1.16, "Mo1–C22": 1.95, "C22–O23": 1.17, "C5–O24": 1.48}, "bader_charge_e": -0.79, "bader_charges_e": {"Mo1": 1.33, "C2": -0.25, "C5": 0.26, "C7": -0.19, "C10": -0.12, "C12": -0.14, "C14": -0.12, "C16": -0.11, "C18": -0.14, "C20": 0.77, "O21": -1.1, "C22": 0.67, "O23": -1.12, "O24": -1.03}, "work_function_eV": {"the_layer_alone": 5.27, "with_it": 4.82}, "wavenumbers_cm-1": "253i 46 51 68 71 94 103 122 129 136 141 176 217 222 307 317 322 326 365 410 447 459 467 477 513 529 530 558 575 590 600 644 719 777 801 810 821 822 831 832 853 902 910 948 957 994 1006 1048 1055 1085 1108 1222 1247 1323 1345 1352 1358 1386 1410 1418 1529 1858 1929 3006 3032 3103 3113 3136 3138 3149 3150 3159", "to_the_nearest_spectators_Å": ["Mo1–O(l) 2.09", "H3–O(l) 2.02", "H13–O(l) 2.21"]}}, "notes": ["Mo(CH2CHCH2)Cp(CO)2* is bound differently on the clean face (Mo to 6 Mo; C to 3 Mo (×3); H to 1 Mo (×3); C to 1 Mo (×6); C to 2 Mo; O to 1 Mo (×2)), so the two faces' values are of unlike states.", "Some of the clean face's values are from a cell of another width.", "The clean face's top is no saddle.", "Past the top further bonds part, to give MoCp(CO)2* + CH2C(CH2)O* + H*, so the path doesn't end at the equation's products.", "The two faces' tops are bound in unlike ways, so their difference includes a change of path."], "doubts": ["Some of these results are doubtful; see the notes after them."], "notes_on_the_results": {"doubts": ["In rev-vdW-DF2 1 of 5 starts of Mo(CH2CHCH2)Cp(CO)2* didn't stay as they were. The lowest of those became Mo(CH2CHCH2)(CO)2* + (Cp)*, 2.06 eV above the given state, which may be short-lived.", "On PET-MAD 8 of 56 starts of Mo(CH2CHCH2)Cp(CO)2* broke up, so it may split where it reaches the slab, as most of those starts put it in a ready hole in the layer. Its state is only the lowest that stayed whole.", "Mo(CH2CHCH2)Cp(CO)2* on the clean face has a ring that lies on the slab, and holds its Mo by only one carbon, so it's well on the way to splitting.", "In rev-vdW-DF2 1 of 5 starts of Mo(CH2CHCH2)Cp(CO)2* on the clean face didn't stay as they were. The lowest of those became MoCp(CO)2* + CH2CHCH2*, 0.60 eV above the given state, which may be short-lived.", "The top, with the layer, moves an atom of the slab by about 1.08 Å, so it doesn't simply lie on the face as that was cut.", "The top had the program's warning on its electronic state: density in vacuum."]}, "run_times": ["a search for a fragment's layers with the learned potential PET-MAD (139 atoms): 3,742 s on 16 vCPUs (AMD EPYC).", "anneals by molecular dynamics, and relaxations with a learned potential, and not DFT (117 atoms): 138 s on one shared H100.", "relaxations with a learned potential, and not DFT (117 atoms): 1 s on one shared H100.", "rev-vdW-DF2 relaxation of a slab in our DFT code, 5 runs (117 atoms): 170 to 690 s each on 16 vCPUs (AMD EPYC, Intel Xeon).", "rev-vdW-DF2 single point on a slab in our DFT code, with a search for lower electronic states, 3 runs (117 to 141 atoms): 55 to 1,403 s each on 16 vCPUs (AMD EPYC, Intel Xeon).", "a search for a fragment's poses with the learned potential PET-MAD (122 atoms): 4,320 s on 16 vCPUs (Intel Xeon).", "a search for a step's saddles with the learned potential PET-MAD, 3 runs (123 to 141 atoms): 4,875 to 7,602 s each on 16 vCPUs (AMD EPYC, Intel Xeon).", "a search for a fragment's poses among spectators with the learned potential PET-MAD (140 atoms): 3,050 s on 16 vCPUs (Intel Xeon).", "rev-vdW-DF2 search for a saddle and its ends in our DFT code, with the learned potential PET-MAD choosing the steps, 2 runs (141 atoms): 7,878 to 9,985 s each on 16 vCPUs (AMD EPYC, Intel Xeon).", "r²SCAN+rVV10 single point on a slab in our DFT code, with a search for lower electronic states, 2 runs (117 to 141 atoms): 299 to 659 s each on 16 vCPUs (AMD EPYC, Intel Xeon).", "optB88-vdW single point on a slab in our DFT code, with a search for lower electronic states, 2 runs (117 to 141 atoms): 70 to 128 s each on 16 vCPUs (AMD EPYC, Intel Xeon).", "RPBE single point on a slab in our DFT code, with a search for lower electronic states, 2 runs (117 to 141 atoms): 73 to 118 s each on 16 vCPUs (AMD EPYC, Intel Xeon).", "rev-vdW-DF2 force constants of an adsorbate by finite differences in our DFT code, 4 runs (141 atoms): 1,572 to 3,735 s each on 16 vCPUs (Intel Xeon)."]}